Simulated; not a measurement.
{"formula": "Sc3Se2S", "space_group": "Immm", "property": "Raman spectrum", "method": {"name": "harmonic modes at Γ, from force constants by perturbation theory in r²SCAN", "program": "The DFT code, with our own scripts for the modes and their symmetries", "known_error": "In our tests on 8 metals, half of 23 measured Raman lines were met within 2.1%, but three were 13 to 15% off."}, "notes": ["Only a few kinds of bond are examined in naming a mode's motion, so it may also stretch others.", "The lines' areas aren't calculated.", "The k-points can move a metal's low modes far: in our tests a denser mesh raised one by half in one metal, and made a large imaginary one real in another.", "Wavevectors q are in the reciprocal axes of the conventional cell."], "caution": "Some of these results are doubtful; see the notes after them.", "values": {"lines_allowed_by_symmetry": 6, "strongest_line_cm-1": null, "strongest_line_percent_of_area": null, "strongest_line_efficiency_1e-9_per_cm_per_sr": null, "total_efficiency_1e-9_per_cm_per_sr": null, "lines": [{"frequency_cm-1": 98, "symmetry": "B3g", "kinetic_energy_and_motion": "Se 58%, Sc 42%"}, {"frequency_cm-1": 141, "symmetry": "B2g", "kinetic_energy_and_motion": "Se 80%, Sc 20%"}, {"frequency_cm-1": 164, "symmetry": "Ag", "kinetic_energy_and_motion": "Se 86%"}, {"frequency_cm-1": 189, "symmetry": "B2g", "kinetic_energy_and_motion": "Sc 80%, Se 20%"}, {"frequency_cm-1": 199, "symmetry": "Ag", "kinetic_energy_and_motion": "Sc 86%; stretches Sc–Se"}, {"frequency_cm-1": 257, "symmetry": "B3g", "kinetic_energy_and_motion": "Sc 58%, Se 42%; stretches Sc–Se"}], "optical_modes_by_where_symmetry_allows_them": {"Raman": "2Ag + 2B2g + 2B3g", "infrared": "3B1u + 3B2u + 3B3u"}}, "structure": {"cell": {"a": 3.806, "b": 5.341, "c": 11.526}, "sites": [["Sc", "2a", 0, 0, 0], ["Sc", "4i", 0, 0, 0.3548], ["Se", "4j", 0.5, 0, 0.1719], ["S", "2d", 0.5, 0, 0.5]], "relaxed_in": "r²SCAN", "starting_structure": "a calculated one from the Alexandria database"}, "ground_state": {"method": "r²SCAN", "program": "dft", "energy_above_hull_meV_per_atom": 47, "magnetic_order": "none"}, "notes_on_the_results": {"notes": ["In r²SCAN the crystal has no gap, so any laser would be in resonance.", "Its harmonic spectrum, by frozen waves, has a mode of 122i cm⁻¹ at q = (1/2, 1/2, 1/2), so the crystal may distort at 0 K, and all of this is for the undistorted structure."]}, "run_times": {"this_property": ["r²SCAN DFPT Γ-point phonons with their ground state (6 atoms, 960 k-points): 9.2 min on 16 vCPUs (Intel Xeon)."]}}